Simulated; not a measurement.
{"formula": "Pd9AuIn2", "space_group": "P4/mmm", "property": "Mössbauer parameters", "of": {"nucleus": "197Au"}, "method": {"name": "r²SCAN", "program": "dft", "known_error": "Those of linear gold(I) were 11 to 38% too small, and those of square-planar gold(III) up to 1.9 mm/s off, most of all where the measured one is near zero."}, "notes": ["Spin–orbit coupling is left out, which can move the gradients at and beside Au and In. In our tests it moved some heavy elements' by next to nothing, and Bi's in Bi₂Se₃ by over half."], "structure": {"cell": {"a": 4.009, "c": 11.806}, "sites": [["Pd", "1a", 0, 0, 0], ["Pd", "2e", 0, 0.5, 0.5], ["Pd", "2g", 0, 0, 0.3324], ["Pd", "4i", 0, 0.5, 0.1663], ["Au", "1c", 0.5, 0.5, 0], ["In", "2h", 0.5, 0.5, 0.3323]], "relaxed_in": "r²SCAN", "starting_structure": "a calculated one from the Alexandria database"}, "values": {"sites": {"Au": {"isomer_shift_mm_per_s": null, "quadrupole_splitting_mm_per_s": 0.14, "Vzz_1e21_V_per_m2": 1.27, "asymmetry": 0, "Vzz_axis": "along c"}}}, "ground_state": {"method": "r²SCAN", "program": "dft", "energy_above_hull_meV_per_atom": 21, "magnetic_order": "none"}, "notes_on_the_results": {"notes": ["The parameters are for atoms at rest. Velocities are for the γ ray of 77.3 keV. The splitting has the sign of eQVzz, for the ground level's tabulated quadrupole moment Q of +547 mb (Stone, IAEA, INDC(NDS)-0833, 2021).", "At Au the isomer shift comes out as +1.09 mm/s.", "At Au, a coarser mesh of k-points changes the quadrupole splitting by 0.03 mm/s.", "By Löwdin's projections in the DFT code, Au's d orbitals hold 9.68 electrons, and dxy + dx²−y² − (dxz + dyz)/2 − dz² is 0.00, with z along the axis of Vzz. These counts move charge from anions to cations, so they compare only between sites with like neighbours, and to about 0.03 electron. A positive imbalance makes Vzz more positive, but uneven p orbitals, which aren't counted, often outweigh it.", "The isomer shift is against a source in Pt, from the density at the nucleus by a straight line that is fitted to the measured shifts of 12 sites. It misses those by nearly a fifth of their range, so the shift isn't given as a value."]}, "run_times": {"this_property": ["r²SCAN single point with electric field gradients (12 atoms, 968 k-points): 1.7 min on 4 vCPUs (Intel Xeon).", "r²SCAN single point with electric field gradients on a coarser k-mesh as a check (12 atoms, 432 k-points): 60 s on 4 vCPUs (Intel Xeon).", "r²SCAN single point (12 atoms, 432 k-points): 76 s on 4 vCPUs (Intel Xeon).", "Together these used 16 vCPU-minutes."]}}